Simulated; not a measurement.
{"formula": "Mg6Ni2Ga", "space_group": "Immm", "property": "orbital make-up of the electronic states", "method": {"name": "r²SCAN, with Löwdin's projections of the states", "program": "our DFT code", "known_error": "In our tests on 61 crystals, our DFT code and VASP agreed within 0.05 eV on a centre and 1 point on a share nine times in ten, but another choice of orbitals often changes a share by 10 to 60% of itself, and typically moves a centre by 0.1 eV, or by 0.3 for an early metal's d and 0.7 for a metal's p."}, "notes": ["Our DFT code projects the states on free atoms' orbitals, made orthogonal by Löwdin's method, and our own script averages over energy, so counts and shares are approximate.", "A shell's centre is the mean energy of the middle 80% of its filled states, over all its element's atoms, and its marks are the means around their 10% and 90% points. Its count includes its share of the bonds, so a formally empty shell has one too.", "Energies are from the Fermi level, and states are counted down to −12 eV, or −17 for Ga 4s and Ga 4p. A shell may have gaps between its marks, so its centre is a mean and needn't be a level. Weight in a distant band can pull a mark far out, and the centre too.", "Densities of states are of both spins, and are converged to about 5%, except beside narrow peaks and in dips. Those at the Fermi level are averaged over about 0.1 eV, so beside a steep edge they take in its tail."], "caution": "Some of these results are doubtful; see the notes after them.", "values": {"filled_shells": {"Ni 3d": {"electrons_per_atom": 9.1, "centre_eV": -1.74, "lower_mark_eV": -2.6, "upper_mark_eV": -0.8}, "Ga 4s": {"electrons_per_atom": 1.7, "centre_eV": -6.52, "lower_mark_eV": -8.2, "upper_mark_eV": -2.6}, "Ga 4p": {"electrons_per_atom": 3.6, "centre_eV": -2.7, "lower_mark_eV": -5.0, "upper_mark_eV": -0.6}}, "states_at_the_fermi_level_per_eV_per_atom": 0.44, "mean_states_per_eV_per_atom_in_ranges_from_the_fermi_level": {"−1.5 to 0 eV": 0.73, "−0.3 to 0 eV": 0.45, "0 to 0.3 eV": 0.4, "0 to 1.5 eV": 0.35}, "shares_at_the_fermi_level_percent": {"Ni 3d": 28, "Ga 4p": 14, "Ga 4s": 1, "the rest": 57}, "states_at_the_fermi_level_per_eV_per_atom_of_its_element": {"Ni 3d": 0.54, "Ga 4s": 0.055, "Ga 4p": 0.54}}, "structure": {"cell": {"a": 7.996, "b": 8.762, "c": 9.348}, "sites": [["Mg", "8l", 0, 0.1833, 0.1637], ["Mg", "8m", 0.301, 0, 0.2537], ["Mg", "8n", 0.3144, 0.2854, 0], ["Ni", "4e", 0.1913, 0, 0], ["Ni", "4i", 0, 0, 0.3787], ["Ga", "2b", 0, 0.5, 0.5], ["Ga", "2d", 0.5, 0, 0.5]], "relaxed_in": "r²SCAN", "starting_structure": "a calculated one from the Alexandria database"}, "ground_state": {"method": "r²SCAN", "program": "our DFT code", "energy_above_hull_meV_per_atom": 78, "magnetic_order": "none"}, "notes_on_the_results": {"notes": ["Within 1.5 eV of the Fermi level the density of states, per eV and atom and averaged over about 0.1 eV, is highest (1.75) at −1.40 eV. It stays above half of that from −2.48 to −1.23 eV, which reaches beyond those 1.5 eV. Within 1.5 eV of the Fermi level it is lowest (0.28) at +0.85 eV.", "The rest of the states lies in shells that aren't named, such as most elements' outer s, or in no orbital, as between the atoms. At the Fermi level it is so large that the named shells are a poor description. Most metals' empty p shells aren't projected on, so their neighbours' counts and shares take in part of that weight."]}, "run_times": {"this_property": ["Our DFT code, r²SCAN single point with density of states (18 atoms, 6×6×6 k-mesh, 11×11×11 k-mesh for the density of states): 83 s on 16 vCPUs (Intel Xeon)."]}}